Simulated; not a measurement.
{"formula": "Ag3Sn", "space_group": "Pmm2", "property": "Bader charges", "method": {"name": "r²SCAN, with Bader's analysis of the density", "program": "our DFT code", "known_error": "In our tests on over 100 crystals, our DFT code's and VASP's mean charges of an element differed by 0.01 e in the median, and by about 0.3 e at most, in perchlorates, where our DFT code's match a calculation with all the electrons."}, "notes": ["A Bader charge is not an oxidation state: in a salt it's usually smaller, and in an alloy it also counts how the atoms share the space.", "Our own script averages the atoms' charges, and gives any maximum of the density on a bond between two like atoms of a non-metal or metalloid to those atoms.", "Electrons between the atoms, as in an electride, count as an atom's unless the density has a maximum there.", "The values leave out spin–orbit coupling.", "The remaining notes are on the crystal's structure and ground state.", "r²SCAN puts grey tin, the reference for Sn, about 0.1 eV per atom too far below white tin, the metal (against the real difference in Mehl et al., arXiv:2010.07168). So a metal's formation energy can be about 0.1 eV too high for each Sn atom, as our fit to measured intermetallics also finds, with a wide scatter. That changes its energy above the hull only where elemental Sn is a competing phase."], "caution": "The crystal's structure or ground state is in some doubt; see the notes after the results.", "values": {"mean_charges_e": {"Ag": -0.08, "Sn": 0.23}, "mean_basin_volumes_Å3": {"Ag": 18.4, "Sn": 20.9}}, "structure": {"cell": {"a": 3.108, "b": 4.725, "c": 5.191}, "sites": [["Ag", "1a", 0, 0, 0], ["Ag", "1b", 0, 0.5, 0.3232], ["Ag", "1c", 0.5, 0, 0.4845], ["Sn", "1d", 0.5, 0.5, 0.8214]], "relaxed_in": "r²SCAN", "starting_structure": "a calculated one from the Alexandria database"}, "ground_state": {"method": "r²SCAN", "program": "our DFT code", "energy_above_hull_meV_per_atom": 67, "magnetic_order": "none"}, "notes_on_the_results": {"notes": ["The remaining notes are on the crystal's structure and ground state.", "Another structure of this formula, one built by analogy in space group Cmcm, lies 49 meV per atom below the crystal.", "Another structure of this formula, a measured one (COD 9011118) in space group Pmmn, lies 47 meV per atom below the crystal."]}, "run_times": {"this_property": ["Our DFT code, r²SCAN single point with Bader charges (4 atoms, 2,700 k-points): 36 s on 4 vCPUs (AMD EPYC)."]}}